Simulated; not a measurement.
{"formula": "La2MnPt6B", "space_group": "R-3m", "property": "magnetic ground state among collinear orders", "method": {"name": "r²SCAN", "program": "dft", "known_error": "On metals of V to Ni other than oxides and halides in our tests, it told rightly whether a magnet has a net moment or is an antiferromagnet in 82 of 96, made strong magnets' net moments 14% too large on average, and gave moments to 13 of 22 that have no magnetic order. Its competing phases and elements may have used any of our builds. Put on one zero, their energies agreed within 0.13 meV per atom in nine of ten, but about one magnetic run in fifty ended in another state."}, "notes": ["The moments are spins alone, and a site's is that within a sphere whose radius is about 0.4 of its atom's shortest bond.", "The values with spin–orbit coupling rest on a further run, with no atom moved and the spins started along c. All the others leave it out.", "Plain r²SCAN's moments in the antiferromagnetic metals that we tested were about right where the measured ones are large, but 1 to 2 μB too high where those are about 2 μB or less. Plain r²SCAN also gives moments, small or large, to many metals that have no magnetic order."], "caution": "Some of these results are doubtful; see the notes after them.", "structure": {"cell": {"a": 5.735, "c": 19.645}, "sites": [["La", "6c", 0, 0, 0.2836], ["Mn", "3a", 0, 0, 0], ["Pt", "18h", 0.1601, 0.8399, 0.1044], ["B", "3b", 0, 0, 0.5]], "relaxed_in": "r²SCAN", "starting_structure": "a calculated one from the Alexandria database"}, "values": {"magnetic_order": "antiferromagnetic", "kind_of_order_is_decided_in_this_method": true, "net_moment_μB_per_formula_unit": 0.0, "site_moments_μB": {"Mn": [3.92, -3.92], "Pt": [0.05, -0.05]}, "with_spin_orbit": {"sizes_of_spin_moments_μB": {"Mn": 3.91}}, "without_it_on_the_same_k_points": {"sizes_of_spin_moments_μB": {"Mn": 3.92}}, "list_of_orders": [{"order": "the ground state's order (spins opposed in none of the Mn–Mn pairs at 5.73 Å and all at 7.35 Å)", "energy_meV_per_magnetic_atom": -97}, {"order": "spins opposed in 2/3 of the Mn–Mn pairs at 5.73 Å and 2/3 at 7.35 Å", "energy_meV_per_magnetic_atom": -49}, {"order": "spins opposed in 2/3 of the Mn–Mn pairs at 5.73 Å and 1/3 at 7.35 Å", "energy_meV_per_magnetic_atom": -12.7}, {"order": "parallel spins", "energy_meV_per_magnetic_atom": 0}]}, "ground_state": {"method": "r²SCAN", "program": "dft", "energy_above_hull_meV_per_atom": 70}, "notes_on_the_results": {"notes": ["By their coarse meshes of k-points, the list's energies can be several meV off.", "Spins are parallel out to 5.74 Å, and opposed in all of the Mn–Mn pairs at 7.34 Å and in all at 9.31 Å. The spins form alternating (001) layers, 6.5 Å apart.", "This is the lowest state found from four collinear starts. The list's distances and energies, per Mn, are from rougher runs with fewer k-points, on the structure relaxed from parallel spins. With the two compared states relaxed and with the full k-points, this state lies 102 meV per Mn below parallel spins."]}}